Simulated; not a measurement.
{"material": "amorphous La₇₂Si₂₈ oxide", "family": "amorphous high-κ oxides", "design": {"base": "La", "second": "Si", "second_percent": 28, "third": null, "third_percent": 0, "fourth": null, "fourth_percent": 0, "nitrogen": 0}, "nominal_atomic_percent": {"La": 27.27, "O": 62.12, "Si": 10.61}, "method": "One cell of this glass, which learned potentials quenched from the melt and DFT then relaxed. One cell's values scatter about the glass's. Springs kept the hot anions from pairing. So fast a quench leaves more disorder than a real glass has, and the composition may really crystallise or unmix. VASP then calculated the cells in r²SCAN+rVV10 at one k-point, without spin. A cell counts as relaxed if no force is over 0.15 eV/Å. A learned potential proposes how the ions follow a strain or a field, and directions in which it slides are pinned. That can leave one cell's modulus a fifth too high. The moduli are Voigt's averages, an upper bound. Neighbours are counted within 1.32 times the cation's usual distance to its three nearest anions, and their means are over the cations. The mean bond length averages each kind of bond's median. The formation energy is from the elements' crystals and molecules, whose runs had their own cutoff and k-meshes, with no correction. The electrons' responses are plain r²SCAN's. The spectrum is of independent electrons on a finer mesh, with the empty bands raised by HSE06's shift. Tauc's line is fitted where α is 30,000 to 200,000 per cm, and no gap is given where it ends well below the cells' lowest transitions. The index is at 633 nm, from ε∞ in a finite field, with that spectrum's dispersion.", "check_against_measurements": {"summary": "Against measurements on dense films and bulk glasses of oxides and oxynitrides, this method's mean error, and its root-mean-square error in a change, were: density 1% low and 5% (45 cases); Young's modulus 18% low and 21% (29 cases); index 1% high and 3% (34 cases); dielectric constant κ 3% low and 37% (76 cases); Tauc gap 13% low and 23% (31 cases, and 1 with no value). Over amorphous materials of all sorts, they were 1% high and 2% for 50 bond lengths, and 1% high and 13% for 53 coordination numbers. No formation energy or thermal conductivity was compared.", "properties": {"density": {"bar": "met", "least_change_taken_as_resolved": "12%"}, "Young's modulus": {"bar": "missed, with an error in a change of 21% (23% among films), against a bar of 11% and 64% for predicting no change", "least_change_taken_as_resolved": "26%"}, "refractive index": {"bar": "missed, with an error in a change of 4.1% among films, against a bar of 3.5% and 19% for predicting no change", "least_change_taken_as_resolved": "7%"}, "dielectric constant κ": {"bar": "missed, with an error in a change of 37% (45% among films), against a bar of 15% and 90% for predicting no change", "least_change_taken_as_resolved": "57%"}, "Tauc gap": {"bar": "missed, with an error in a change of 23%, against a bar of 9% and 39% for predicting no change", "least_change_taken_as_resolved": "26%"}, "mean bond length": {"bar": "missed, with an error in a change of 2.7% among films, against a bar of 2% and 22% for predicting no change", "least_change_taken_as_resolved": "4%"}, "mean coordination number": {"bar": "missed, with an error in a change of 13% (15% among films), against a bar of 10% and 69% for predicting no change", "least_change_taken_as_resolved": "17%"}}}, "known_limit": "In the comparison with measurements, five of nine films with much La or Zr had a calculated κ of 1.6 to 1.8 times the measured one, though two of LaLuO₃ had a third too little. So a rise in κ that comes from adding either may not be real.", "atoms_in_the_cell": {"La": 28, "O": 64, "Si": 11}, "density_g_per_cm3": 5.479, "youngs_modulus_gpa": 88.623, "mean_coordination": 6.205, "mean_bond_length_angstrom": 2.338, "formation_energy_ev_per_atom": -3.581, "bulk_modulus_gpa": 72.156, "shear_modulus_gpa": 34.21, "failures": [], "structure_from_the_learned_potential": {"cubic_cell_side_angstrom": 11.663, "positions_angstrom": {"La": [[9.851, 2.343, 11.374], [11.352, 1.874, 3.048], [4.255, 2.879, 8.199], [11.334, 10.744, 11.21], [1.238, 0.936, 6.656], [7.206, 0.56, 9.346], [9.247, 1.561, 6.287], [1.659, 6.419, 4.411], [7.081, 8.238, 8.596], [5.295, 0.202, 5.938], [10.432, 8.123, 2.488], [4.956, 6.394, 6.086], [5.01, 9.162, 3.081], [7.965, 4.403, 8.844], [3.841, 10.481, 10.0], [2.742, 7.109, 8.792], [10.353, 7.029, 10.358], [9.922, 6.554, 6.34], [0.431, 4.272, 8.924], [7.293, 10.194, 0.291], [3.001, 4.073, 11.469], [2.12, 7.815, 0.871], [4.047, 0.525, 1.339], [11.363, 9.948, 5.302], [4.902, 5.565, 2.407], [7.091, 1.692, 3.118], [3.253, 2.766, 4.025], [8.887, 4.701, 2.906]], "O": [[9.955, 4.41, 10.008], [0.427, 6.582, 8.933], [5.089, 0.714, 8.227], [8.566, 2.203, 8.528], [8.843, 6.544, 8.462], [0.84, 5.168, 6.486], [5.157, 7.004, 8.25], [0.851, 5.28, 11.582], [3.664, 4.997, 4.509], [10.721, 11.266, 7.496], [7.245, 10.989, 2.592], [11.181, 0.681, 5.072], [9.584, 10.066, 3.627], [1.928, 10.72, 0.826], [5.764, 4.271, 6.828], [2.91, 4.688, 9.222], [10.868, 0.836, 1.091], [0.584, 2.336, 10.619], [6.141, 3.223, 10.309], [6.154, 1.048, 0.177], [2.764, 7.721, 6.209], [8.911, 0.119, 10.941], [3.529, 1.794, 6.124], [11.156, 2.993, 6.922], [7.826, 11.643, 4.971], [3.695, 6.056, 0.499], [10.808, 3.926, 1.596], [1.762, 3.931, 2.04], [11.398, 8.56, 0.36], [7.261, 9.176, 4.471], [1.156, 2.934, 4.964], [3.374, 7.447, 2.904], [7.285, 7.236, 6.217], [7.698, 3.012, 0.955], [4.977, 10.173, 0.85], [4.559, 9.547, 5.552], [0.461, 6.256, 2.29], [2.02, 10.385, 5.966], [6.661, 4.177, 4.182], [9.11, 2.471, 3.74], [5.015, 3.174, 1.183], [1.426, 11.544, 9.674], [3.448, 9.488, 7.974], [6.158, 10.03, 9.893], [8.331, 4.216, 6.354], [11.397, 7.671, 4.748], [10.779, 4.614, 4.659], [8.195, 10.552, 7.961], [1.979, 2.174, 8.504], [7.826, 8.384, 1.752], [9.41, 6.442, 1.027], [3.22, 10.421, 3.031], [0.594, 9.885, 2.977], [1.831, 0.808, 2.808], [8.751, 6.872, 4.096], [6.951, 5.87, 1.4], [3.179, 1.546, 10.771], [6.794, 2.123, 5.777], [9.908, 8.858, 6.893], [4.894, 1.102, 3.612], [10.102, 9.411, 9.483], [6.01, 7.054, 3.974], [7.73, 7.584, 10.957], [2.801, 8.531, 10.519]], "Si": [[3.172, 9.314, 6.39], [8.074, 10.471, 3.898], [9.757, 10.05, 8.023], [6.27, 2.698, 0.188], [0.113, 3.928, 5.727], [6.896, 3.744, 5.748], [7.4, 7.564, 4.641], [7.888, 7.041, 0.822], [1.752, 1.427, 9.961], [0.504, 4.839, 1.455], [1.765, 10.848, 2.462]]}}, "structure_relaxed_by_dft": {"cubic_cell_side_angstrom": 11.654, "positions_angstrom": {"La": [[9.839, 2.35, 11.358], [11.352, 1.867, 3.033], [4.26, 2.865, 8.199], [11.324, 10.747, 11.187], [1.218, 0.937, 6.68], [7.208, 0.561, 9.343], [9.238, 1.558, 6.283], [1.656, 6.4, 4.402], [7.082, 8.22, 8.611], [5.275, 0.196, 5.926], [10.419, 8.123, 2.483], [4.948, 6.396, 6.088], [5.022, 9.152, 3.085], [7.963, 4.397, 8.809], [3.842, 10.465, 9.996], [2.732, 7.112, 8.784], [10.352, 7.012, 10.362], [9.947, 6.558, 6.35], [0.438, 4.264, 8.915], [7.287, 10.189, 0.297], [3.009, 4.088, 11.455], [2.13, 7.84, 0.891], [4.053, 0.518, 1.337], [11.348, 9.952, 5.284], [4.892, 5.546, 2.426], [7.095, 1.692, 3.121], [3.246, 2.755, 4.035], [8.892, 4.702, 2.918]], "O": [[9.962, 4.4, 9.988], [0.415, 6.566, 8.916], [5.103, 0.716, 8.217], [8.58, 2.198, 8.55], [8.854, 6.531, 8.464], [0.8, 5.193, 6.475], [5.15, 7.013, 8.244], [0.848, 5.262, 11.559], [3.654, 4.986, 4.527], [10.722, 11.275, 7.498], [7.216, 10.975, 2.595], [11.17, 0.687, 5.072], [9.578, 10.063, 3.627], [1.925, 10.714, 0.809], [5.77, 4.275, 6.835], [2.92, 4.694, 9.2], [10.862, 0.836, 1.083], [0.588, 2.332, 10.626], [6.144, 3.218, 10.288], [6.152, 1.041, 0.175], [2.756, 7.711, 6.215], [8.896, 0.096, 10.949], [3.514, 1.771, 6.13], [11.133, 3.003, 6.923], [7.811, 11.643, 4.97], [3.68, 6.058, 0.511], [10.805, 3.914, 1.599], [1.777, 3.936, 2.044], [11.371, 8.567, 0.357], [7.251, 9.166, 4.475], [1.146, 2.94, 4.961], [3.385, 7.436, 2.918], [7.282, 7.225, 6.235], [7.694, 3.016, 0.952], [4.965, 10.148, 0.847], [4.554, 9.536, 5.538], [0.459, 6.258, 2.282], [2.005, 10.384, 5.961], [6.655, 4.164, 4.167], [9.113, 2.457, 3.733], [5.0, 3.172, 1.175], [1.42, 11.542, 9.636], [3.452, 9.504, 7.963], [6.154, 10.022, 9.88], [8.338, 4.205, 6.339], [11.409, 7.677, 4.742], [10.759, 4.619, 4.633], [8.185, 10.558, 7.936], [1.979, 2.188, 8.501], [7.862, 8.395, 1.747], [9.405, 6.415, 1.031], [3.211, 10.388, 3.015], [0.58, 9.883, 2.959], [1.842, 0.808, 2.809], [8.759, 6.868, 4.107], [6.928, 5.89, 1.426], [3.194, 1.543, 10.756], [6.785, 2.115, 5.781], [9.912, 8.858, 6.883], [4.889, 1.092, 3.6], [10.082, 9.407, 9.474], [6.014, 7.039, 3.976], [7.723, 7.559, 10.944], [2.774, 8.527, 10.513]], "Si": [[3.164, 9.311, 6.379], [8.062, 10.463, 3.899], [9.75, 10.055, 8.011], [6.263, 2.697, 0.185], [0.095, 3.933, 5.716], [6.89, 3.74, 5.74], [7.401, 7.551, 4.656], [7.887, 7.035, 0.827], [1.758, 1.429, 9.957], [0.509, 4.834, 1.45], [1.763, 10.84, 2.45]]}}, "run_times": ["melt and quench on the learned potential PET-MAD-S 1.6 (with VASP's single points, to correct its pressure), 6 runs (100 to 103 atoms): 6,349 to 14,129 s each on 4 vCPUs (AMD EPYC).", "r²SCAN+rVV10 relaxation in VASP, 6 runs (100 to 103 atoms): 505 to 1,500 s each on 16 vCPUs (AMD EPYC, Intel Xeon).", "r²SCAN response to a field in VASP, 4 runs (103 atoms): 2,333 to 4,733 s each on 16 vCPUs (AMD EPYC, Intel Xeon).", "r²SCAN+rVV10 force constants in VASP, 4 runs (103 atoms): 1,348 to 2,508 s each on 16 vCPUs (AMD EPYC, Intel Xeon).", "r²SCAN+rVV10 elastic constants in VASP, 6 runs (100 to 103 atoms): 2,113 to 3,126 s each on 16 vCPUs (AMD EPYC, Intel Xeon).", "HSE06 levels in VASP, 4 runs (103 atoms): 415 to 535 s each on 16 vCPUs (AMD EPYC, Intel Xeon).", "r²SCAN optical spectrum in VASP, 4 runs (103 atoms): 1,328 to 1,930 s each on 16 vCPUs (AMD EPYC)."]}